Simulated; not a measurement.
{"material": "amorphous Hf₄₈Ti₂₂La₂₀Ba₁₀ oxide", "nominal_atomic_percent": {"Ba": 3.57, "Hf": 17.14, "La": 7.14, "O": 64.29, "Ti": 7.86}, "how_its_cells_were_made": "The learned potential PET-MAD-S 1.6 cooled 6 melts of about 99 atoms (starting temperature 4000 to 4400 K) at 88 to 98 K/ps, with its pressure corrected to DFT's, to 45% of their starting temperature, and then to 300 K in a few ps. VASP, in r²SCAN+rVV10 without spin, then relaxed each glass's atoms and volume at 0 K. Springs kept the hot anions from pairing. So fast a quench leaves more disorder than a real glass has, and the composition may really crystallise or unmix.", "cell": "Number 3 of 6. One cell's values scatter about the glass's.", "atoms_in_the_cell": {"Ba": 4, "Hf": 17, "La": 8, "O": 64, "Ti": 7}, "structure": {"method": "A learned potential's quench, last relaxed in r²SCAN+rVV10 by our DFT code.", "cubic_cell_side_angstrom": 11.16, "positions_angstrom": {"Ba": [[8.45, 3.28, 10.19], [9.83, 10.52, 0.81], [6.78, 1.9, 2.86], [1.42, 1.5, 9.93]], "Hf": [[4.82, 6.9, 9.69], [3.87, 9.58, 8.35], [4.03, 9.58, 4.16], [5.52, 0.86, 10.0], [7.58, 9.58, 9.22], [7.32, 9.43, 3.55], [4.59, 7.06, 2.49], [9.03, 8.52, 6.06], [6.05, 6.93, 6.27], [1.55, 0.93, 3.07], [8.45, 6.67, 9.07], [0.11, 5.26, 0.49], [7.93, 5.91, 3.78], [9.97, 10.91, 4.18], [1.55, 10.21, 6.27], [4.54, 3.72, 8.5], [4.97, 3.82, 5.33]], "La": [[3.16, 10.14, 0.73], [0.73, 7.82, 3.15], [0.42, 8.17, 9.69], [10.52, 3.66, 3.21], [1.67, 2.74, 6.23], [2.77, 6.7, 6.21], [5.91, 0.53, 6.39], [8.48, 3.44, 6.36]], "O": [[3.69, 0.04, 9.58], [10.68, 1.33, 2.94], [3.78, 10.41, 6.38], [10.09, 3.69, 0.98], [8.39, 11.04, 2.91], [9.72, 1.28, 5.61], [8.38, 3.97, 3.95], [0.99, 5.22, 2.35], [4.68, 7.76, 7.71], [7.29, 7.74, 4.74], [6.1, 3.41, 0.88], [0.71, 3.92, 10.26], [4.28, 2.51, 6.73], [10.81, 7.75, 0.98], [5.76, 10.71, 4.33], [6.45, 5.28, 5.08], [9.57, 8.79, 4.02], [5.83, 10.42, 8.46], [6.35, 5.9, 2.44], [6.55, 2.48, 5.38], [7.78, 5.9, 0.04], [5.13, 5.12, 7.05], [1.63, 0.68, 5.08], [8.04, 10.21, 5.44], [3.04, 8.42, 2.37], [8.98, 10.19, 7.94], [7.38, 11.15, 10.45], [9.06, 8.55, 10.22], [10.01, 7.39, 7.7], [0.59, 6.67, 5.27], [4.68, 7.67, 5.01], [0.98, 5.85, 7.78], [2.43, 1.53, 1.23], [9.38, 1.88, 8.18], [9.38, 6.07, 2.33], [5.49, 8.83, 2.74], [2.97, 4.47, 5.36], [8.06, 8.51, 1.75], [3.22, 6.07, 3.52], [0.46, 10.25, 3.01], [3.75, 8.55, 10.11], [4.74, 6.54, 0.56], [2.46, 3.39, 8.37], [3.33, 4.19, 1.38], [1.56, 6.32, 10.56], [3.49, 5.58, 8.91], [10.0, 6.13, 10.29], [2.19, 8.83, 4.95], [0.69, 0.57, 7.59], [4.41, 3.24, 3.46], [1.05, 10.12, 10.87], [4.07, 2.61, 10.3], [7.51, 7.89, 7.38], [3.25, 10.98, 3.04], [1.97, 9.0, 7.86], [8.34, 4.96, 8.15], [10.73, 9.91, 6.0], [1.62, 2.91, 3.69], [5.07, 0.87, 0.84], [9.12, 6.27, 5.51], [10.76, 4.1, 6.04], [6.12, 2.26, 8.71], [5.75, 4.98, 9.87], [6.66, 7.75, 9.68]], "Ti": [[2.75, 4.35, 3.12], [10.7, 5.92, 6.47], [1.75, 5.02, 9.2], [9.0, 7.24, 0.91], [10.01, 0.49, 7.27], [6.16, 5.19, 0.58], [4.02, 2.54, 0.94]]}}, "density": {"method": "The volume that VASP's r²SCAN+rVV10 gave after the learned potential's quench.", "known_error": "It was 4% from the measured density (root mean square) in 45 oxide glasses and dense films.", "g_per_cm3": 7.23}, "thermal_conductivity": {"method": "Calculated by the harmonic theory of Allen and Feldman, in r²SCAN+rVV10 without spin, by our plane-wave PAW DFT code. That relaxed the cell's atoms again at its volume, to 0.003 eV/Å, and found its force constants by perturbation theory, at 500 eV and Γ. They were interpolated to 4×4×4 wavevectors, with the long-ranged forces of the Born charges. A mode's diffusivity sums its couplings to the others by the heat flux, and we gave that sum's delta function a Gaussian's standard deviation of 1 meV, which is four spacings of the lower half of the modes. The modes have Bose–Einstein statistics, and the structure is frozen at every temperature. Anharmonicity, the long free paths of sound waves, any electrons' heat and a film's interfaces are left out.", "known_error": "It usually reads low, and it failed its check on films. For about 55 bulk oxide glasses at room temperature, it gave a median 0.8 of the measured value, and 0.65 to 1.1 for eight in ten. About a quarter of those were measured as diffusivities, which we multiplied by our own heat capacities. For 19 oxide and nitride films the median was 0.8 too, but that range was 0.5 to 1.6, and it predicted the changes between one laboratory's films no better than assuming none. In–Zn and In–Ga–Zn oxides read 0.45 to 0.75, and no oxide of Hf or Zr could be checked. Other temperatures are nearly unchecked, and the cold values can be much lower still, as Si₃N₄'s was at 100 K.", "at_300_k_w_per_m_k": 0.75, "along_x_y_and_z_at_300_k_w_per_m_k": [0.781, 0.705, 0.764], "by_temperature_w_per_m_k": {"100 K": 0.383, "150 K": 0.519, "200 K": 0.622, "250 K": 0.696, "300 K": 0.75, "400 K": 0.817, "500 K": 0.855, "600 K": 0.877}}, "dielectric_response": {"method": "Perturbation theory in r²SCAN+rVV10 by our DFT code, on a shifted 2×2×2 mesh, with the ions' part from the harmonic modes at Γ. One soft mode can dominate that part in a cell.", "known_error": "These weren't themselves checked against measurements. In 356 oxide cells both constants were a median 2% above those of a method in VASP, whose static constant erred by about 25% against measured oxides. That one was 1.6 to 1.8 times too high for five of nine films with much La or Zr, and only 0.4 to 0.6 of the four highest measured constants, those of Nb₂O₅, SrTa₂O₆, LaLuO₃ and a bismuth borate.", "electronic_dielectric_constant": 4.3, "static_dielectric_constant": 21.6, "mean_born_charges_e": {"Ba": 2.85, "Hf": 4.88, "La": 4.24, "O": -2.5, "Ti": 4.53}}, "run_times": ["r²SCAN+rVV10 relaxation, perturbation theory with a field and Allen–Feldman sums in our DFT code (100 atoms): 816 s on 16 vCPUs (AMD EPYC)."]}